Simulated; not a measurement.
{"formula": "VIrPd2", "space_group": "Amm2", "property": "electric field gradients and quadrupole couplings", "method": {"name": "r²SCAN", "program": "our DFT code", "known_error": "These runs use our DFT code's usual PAW data, as the ground state did."}, "notes": ["The gradients are for atoms at rest. Vzz is the tensor's principal value of largest size. A coupling is the size of eQVzz/h, for the isotope's tabulated quadrupole moment Q (Stone, IAEA, INDC(NDS)-0833, 2021). A site's number counts its element's sites in the structure's order.", "Spin–orbit coupling is left out, which can move the gradients at and beside Ir. In our tests it moved some heavy elements' by next to nothing, and Bi's in Bi₂Se₃ by over half.", "The gradients are those of the magnetic state, whose order, uneven filling of the orbitals or slight distortion can give a site a gradient or an asymmetry that the structure's symmetry forbids. Where it makes a site's atoms differ, the largest is given. An NQR line leaves out the hyperfine field of that order, which would split it.", "The remaining notes are on the crystal's structure and ground state.", "r²SCAN can give a metal moments that are too large, or that the real one lacks, and can choose the wrong order."], "caution": "Some of these results are doubtful; see the notes after them.", "structure": {"cell": {"a": 4.379, "b": 5.495, "c": 9.393}, "sites": [["V", "2a", 0, 0, 0], ["V", "2b", 0.5, 0, 0.3224], ["Ir", "4d", 0, 0.2477, 0.2482], ["Pd", "2a", 0, 0, 0.495], ["Pd", "2b", 0.5, 0, 0.827], ["Pd", "4e", 0.5, 0.2467, 0.0749]], "relaxed_in": "r²SCAN", "starting_structure": "a calculated one from the Open Quantum Materials Database"}, "values": {"sites": {"V1": {"Vzz_1e21_V_per_m2": -1.19, "asymmetry": 0.81, "isotope": "51V", "quadrupole_coupling_size_MHz": 1.49, "highest_NQR_line_MHz": 0.297}, "V2": {"Vzz_1e21_V_per_m2": -3.59, "asymmetry": 0.82, "isotope": "51V", "quadrupole_coupling_size_MHz": 4.51, "highest_NQR_line_MHz": 0.896}, "Ir": {"Vzz_1e21_V_per_m2": 9.03, "asymmetry": 0.35, "Vzz_axis": "at 82° to its shortest bond (to V)", "isotope": "191Ir", "quadrupole_coupling_size_MHz": 178, "highest_NQR_line_MHz": 90.9}, "Pd1": {"Vzz_1e21_V_per_m2": 2.21, "asymmetry": 0.46, "isotope": "105Pd", "quadrupole_coupling_size_MHz": 35.3, "highest_NQR_line_MHz": 10.2}, "Pd2": {"Vzz_1e21_V_per_m2": 3.27, "asymmetry": 0.81, "isotope": "105Pd", "quadrupole_coupling_size_MHz": 52.2, "highest_NQR_line_MHz": 14.2}, "Pd3": {"Vzz_1e21_V_per_m2": 3.58, "asymmetry": 0.19, "isotope": "105Pd", "quadrupole_coupling_size_MHz": 57.2, "highest_NQR_line_MHz": 17.0}}}, "ground_state": {"method": "r²SCAN", "program": "our DFT code", "energy_above_hull_meV_per_atom": 91, "magnetic_order": "antiferromagnetic", "kind_of_order_is_decided_in_this_method": false}, "notes_on_the_results": {"notes": ["By Löwdin's projections in our DFT code, Ir's d orbitals hold 7.97 electrons, and dxy + dx²−y² − (dxz + dyz)/2 − dz² is −0.03, with z along the axis of Vzz. These counts move charge from anions to cations, so they compare only between sites with like neighbours, and to about 0.03 electron. A positive imbalance makes Vzz more positive, but uneven p orbitals, which aren't counted, often outweigh it.", "The gradient at Pd1, Pd2 and Pd3 is what is left of large parts that cancel. In our repeats of gradients over 0.3 × 10²¹ V/m² that passed our other checks, our DFT code's and VASP's sizes differed by over a quarter at 3 of 36 sites of Pd.", "The gradient at Ir is less sure than the known error says.", "At V1, V2, Pd1, Pd2 and Pd3, a coarser mesh of k-points may change the gradient by up to a quarter, or by 0.04 × 10²¹ V/m² where it is small.", "Where the asymmetry is near 1, Vzz's sign and axis say little.", "The remaining notes are on the crystal's structure and ground state.", "The magnetic order is undecided, since the lowest states are too close to rank with confidence."]}, "run_times": {"this_property": ["Our DFT code, r²SCAN single point with electric field gradients (16 atoms, 864 k-points, spin-polarised): 3.4 min on 16 vCPUs (Intel Xeon).", "Our DFT code, r²SCAN single point with electric field gradients on a coarser k-mesh as a check (16 atoms, 384 k-points, spin-polarised): 1.9 min on 16 vCPUs (Intel Xeon).", "Our DFT code, r²SCAN single point (16 atoms, 384 k-points, spin-polarised): 2.0 min on 16 vCPUs (Intel Xeon).", "Together these used 2.0 vCPU-hours."]}}